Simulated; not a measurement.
{"material": "amorphous SiO₂/largely crystalline HfO₂ with an oxide layer of 75% Gd and 25% V", "family": "dipole layers between amorphous silica and largely crystalline hafnia", "design": {"dopant": "V", "codopant": "Gd", "share": 75}, "added_cations_1e14_per_cm2": {"Gd": 5.44, "V": 1.81}, "method": "Learned potentials made this structure. NEP89 quenched the two films, and PET-MAD relaxed them, and then, with every mass set to 25 u, melted the middle of the stack at 5000 K, held it at 3200 K for 4.5 ps, cooled it to 1400 K in 9 ps and then to 100 K, and relaxed it. r²SCAN in VASP at 420 eV (PAW, Γ point, dipole correction) then relaxed it for up to 12 steps, towards 0.12 eV/Å. Atoms tagged 0 stayed where the potentials put them, and those tagged 2 moved as one body. A threshold shift is the vacuum step of a blank, which is the same stack with a layer of HfO₂, less this stack's. The learned potential is poor for open 4f shells, so it melted Y in place of Gd, and only the DFT relaxation tells the two apart. There Gd is trivalent, with its 4f electrons held in the core, so their levels are left out of the gap. Our DFT code has no PAW file of Eu, Gd or Yb with 4f in the core, so VASP calculated these cells. The undoped ones are our DFT code's.", "check_against_measurements": "This method missed its check: for six elements, differences between mean shifts were 0.32 V off, where 0.25 was allowed and predicting no change gives 0.44. That supports a large change's direction, and not its size. The other quantities are unchecked. Measured with Gd alone, in other stacks: about −0.35 V from a cap of unknown dose, though +0.11 V without the gate's silicon overlayer (Caraveo-Frescas et al., Applied Physics Letters, 2012). No measured shift was compared for V.", "limits": "There is no silicon channel, gate metal or fixed charge, and the layer was put at the interface by hand. The potentials have no explicit long-range electrostatics. PET-MAD's energies favour large dipoles more than r²SCAN's do, so it probably exaggerates differences between layers. The slab's free faces can set its gap. The melt's height is fixed by an assumed volume for each oxide, which the added thickness mostly repeats.", "note": "This is one small glass. Its step scatters from glass to glass by 0.6 to 1.2 V, depending on the layer, so only the mean of many is a prediction. A state's shares are of its weight inside VASP's PAW spheres, and another division would give other shares.", "zero_of_the_shifts": "The blank only adds HfO₂ to HfO₂, which should shift nothing, yet its vacuum step lies 0.26 ± 0.05 V from that of the stack with no layer, for an unknown cause. So the zero of these shifts is unsure by about that much, and those from the blank were mostly more negative than the measured ones.", "threshold_shift_of_all_cells_V": {"mean": -0.349, "standard_error": 0.066, "cells": 128, "mean_from_the_stack_with_no_layer": -0.084}, "r2SCAN": {"vacuum_step_hafnia_less_silica_eV": -0.133, "slab_gap_eV": 2.169, "highest_filled_state_shares": {"O": 0.94, "Si": 0.0, "Hf": 0.06, "Gd": 0.0, "V": 0.0}, "lowest_empty_state_shares": {"O": 0.17, "Si": 0.0, "Hf": 0.03, "Gd": 0.03, "V": 0.76}, "threshold_shift_V": -0.894, "largest_force_left_eV_per_angstrom": 0.298, "dopants": {"Gd": {"effective_coordination_number": 4.94, "oxygen_bond_angstrom": 2.273, "share_of_its_oxygens_on_Si": 0.29, "share_of_its_oxygens_on_Hf": 0.62}, "V": {"effective_coordination_number": 3.84, "oxygen_bond_angstrom": 1.723, "share_of_its_oxygens_on_Si": 0.0, "share_of_its_oxygens_on_Hf": 0.75}}, "Si_O_Si_bridges": 43, "oxygens_on_one_Si": 9, "O_O_bonds": 0}, "structure_from_the_learned_potentials": {"cell_angstrom": [10.5, 10.5, 29.0], "elements": "O Si O Si O O O O O O Si O Si O O O O Si O Si O O O Si O O Si O O O O Si Si Si O O Si O Si O O O O O O O Si Si Si O Si O Si Si O Si O O O O Si O Si Si O O O O O O Si O O Hf O O O O O O O Hf O O Hf O O Hf Hf Hf Hf O O O O O Hf O O O O O Hf O Hf Hf Hf O Hf O Hf Hf O O O Hf O Hf Hf O O O O Hf O O O O O O Hf O O Hf O O Hf O O Hf Hf O O O O O Gd O O O O O Gd V Gd O O Gd O Gd O O V Gd O O", "tags": "1000110001011011010110111001100111110001110011100010011110000100000001001121121222111222111222112121122121211221121121122122122221122211211222111111111111111111111111", "positions_angstrom": [[1.031, 3.554, 9.941], [8.499, 0.38, 6.268], [6.005, 5.307, 7.86], [9.253, 5.872, 6.803], [8.495, 1.872, 11.108], [6.939, 3.515, 9.747], [2.183, 1.842, 8.049], [8.112, 10.235, 7.711], [0.698, 2.908, 6.128], [6.27, 9.019, 9.24], [9.8, 2.844, 6.976], [9.56, 5.976, 10.497], [1.008, 2.109, 9.173], [5.594, 0.103, 7.242], [2.645, 5.485, 10.743], [2.319, 3.305, 12.239], [1.512, 9.627, 7.717], [6.22, 7.943, 10.426], [10.091, 1.973, 8.312], [8.781, 7.077, 9.636], [4.566, 4.369, 9.745], [7.318, 10.379, 5.256], [6.574, 1.004, 9.52], [4.24, 5.516, 10.835], [8.727, 10.177, 12.521], [7.854, 5.862, 5.971], [1.434, 7.113, 5.954], [0.041, 1.538, 12.678], [2.491, 8.33, 9.699], [1.994, 0.681, 5.688], [9.397, 4.352, 7.342], [9.585, 8.951, 11.844], [1.146, 0.624, 11.897], [1.61, 4.348, 11.258], [9.777, 7.528, 12.647], [6.346, 8.308, 11.972], [5.011, 2.874, 6.053], [5.503, 6.865, 5.753], [4.252, 7.87, 5.761], [7.227, 6.78, 9.97], [0.647, 9.535, 11.954], [1.228, 0.99, 10.339], [9.069, 6.907, 8.067], [4.816, 9.271, 5.045], [9.146, 8.556, 10.319], [4.681, 7.139, 10.302], [6.987, 2.114, 10.576], [2.5, 8.381, 8.109], [2.096, 2.129, 6.444], [8.59, 2.023, 6.246], [3.504, 8.338, 10.931], [5.71, 4.23, 5.472], [5.738, 3.947, 8.736], [9.692, 5.929, 12.116], [8.606, 5.134, 12.967], [8.913, 1.35, 12.588], [0.611, 5.18, 12.236], [1.685, 7.072, 7.573], [0.053, 6.23, 5.835], [9.991, 10.393, 5.962], [1.025, 9.971, 6.187], [6.883, 4.353, 15.052], [6.66, 10.376, 8.424], [6.28, 5.552, 6.259], [3.852, 8.416, 7.228], [5.303, 1.534, 5.171], [3.381, 3.003, 6.019], [5.571, 2.79, 7.598], [1.128, 8.597, 5.359], [4.145, 9.748, 11.185], [5.718, 0.02, 5.619], [2.946, 6.941, 5.268], [8.243, 2.308, 13.693], [8.968, 4.04, 14.715], [6.438, 9.137, 22.135], [3.908, 9.108, 14.205], [2.688, 3.99, 15.764], [6.436, 3.891, 22.137], [6.712, 7.989, 15.402], [8.189, 3.564, 23.947], [8.188, 8.816, 23.948], [4.686, 5.005, 22.43], [8.832, 5.956, 15.762], [1.153, 10.231, 20.274], [10.072, 8.671, 19.81], [9.937, 9.139, 22.132], [1.195, 1.122, 23.895], [8.187, 10.254, 22.422], [0.808, 3.157, 16.923], [2.985, 9.207, 19.665], [8.616, 1.702, 17.874], [9.94, 1.164, 21.941], [4.689, 1.122, 23.894], [2.935, 3.892, 22.137], [6.961, 1.348, 18.768], [1.19, 4.903, 20.317], [4.689, 10.252, 22.423], [5.824, 9.805, 17.408], [1.186, 3.562, 23.955], [10.384, 9.113, 17.941], [6.162, 0.142, 14.728], [6.438, 6.415, 21.945], [2.937, 7.668, 23.527], [0.105, 1.218, 17.894], [2.937, 2.416, 23.522], [2.183, 2.605, 14.129], [9.938, 2.418, 23.523], [0.278, 5.035, 17.579], [2.913, 6.067, 19.772], [1.183, 8.816, 23.949], [1.187, 5.003, 22.43], [9.867, 5.051, 19.464], [9.094, 3.032, 16.5], [2.94, 1.169, 21.935], [9.548, 6.959, 18.879], [1.145, 10.305, 16.849], [4.683, 3.562, 23.951], [6.838, 6.042, 16.12], [6.328, 6.305, 19.771], [9.941, 3.888, 22.136], [8.18, 1.126, 23.892], [9.576, 3.046, 19.21], [1.194, 6.375, 23.899], [1.186, 10.255, 22.422], [8.023, 5.226, 20.306], [2.942, 6.418, 21.942], [2.936, 9.143, 22.14], [9.937, 6.414, 21.945], [8.189, 6.374, 23.9], [0.636, 8.966, 15.475], [6.49, 10.03, 19.439], [6.436, 1.165, 21.936], [4.689, 8.812, 23.948], [6.438, 7.666, 23.527], [2.734, 9.79, 17.822], [8.462, 9.962, 20.219], [9.938, 7.671, 23.524], [4.641, 5.158, 20.3], [1.555, 7.692, 19.829], [6.436, 2.417, 23.52], [8.189, 5.004, 22.427], [4.688, 6.372, 23.904], [4.664, 10.205, 20.285], [1.563, 1.46, 15.7], [5.971, 2.022, 11.838], [3.111, 7.535, 12.257], [1.898, 8.512, 13.83], [0.438, 3.679, 14.733], [4.191, 2.375, 14.047], [2.001, 2.898, 18.429], [5.0, 5.364, 12.249], [4.733, 6.001, 15.332], [4.646, 0.385, 13.041], [6.765, 9.762, 16.017], [0.929, 2.006, 19.965], [6.892, 8.083, 19.295], [2.358, 0.655, 12.964], [5.803, 3.588, 13.368], [1.96, 6.637, 15.309], [10.432, 7.096, 16.779], [8.21, 0.039, 16.554], [6.502, 5.587, 17.918], [3.14, 5.634, 16.039], [5.157, 7.509, 13.626], [4.188, 7.603, 19.581], [3.058, 5.893, 17.69]]}, "structure_after_r2SCAN": {"cell_angstrom": [10.5, 10.5, 29.0], "elements": "O Si O Si O O O O O O Si O Si O O O O Si O Si O O O Si O O Si O O O O Si Si Si O O Si O Si O O O O O O O Si Si Si O Si O Si Si O Si O O O O Si O Si Si O O O O O O Si O O Hf O O O O O O O Hf O O Hf O O Hf Hf Hf Hf O O O O O Hf O O O O O Hf O Hf Hf Hf O Hf O Hf Hf O O O Hf O Hf Hf O O O O Hf O O O O O O Hf O O Hf O O Hf O O Hf Hf O O O O O Gd O O O O O Gd V Gd O O Gd O Gd O O V Gd O O", "tags": "1000110001011011010110111001100111110001110011100010011110000100000001001121121222111222111222112121122121211221121121122122122221122211211222111111111111111111111111", "positions_angstrom": [[1.036, 3.453, 10.009], [8.499, 0.38, 6.268], [6.005, 5.307, 7.86], [9.253, 5.872, 6.803], [8.527, 1.79, 11.075], [6.952, 3.49, 9.729], [2.183, 1.842, 8.049], [8.112, 10.235, 7.711], [0.698, 2.908, 6.128], [6.309, 8.979, 9.181], [9.8, 2.844, 6.976], [9.521, 5.841, 10.497], [1.008, 2.052, 9.179], [5.594, 0.103, 7.242], [2.626, 5.436, 10.686], [2.416, 3.284, 12.271], [1.512, 9.627, 7.717], [6.23, 7.903, 10.362], [10.091, 1.973, 8.312], [8.78, 6.974, 9.642], [4.565, 4.354, 9.736], [7.318, 10.379, 5.256], [6.546, 0.978, 9.546], [4.222, 5.53, 10.798], [8.768, 10.058, 12.466], [7.854, 5.862, 5.971], [1.434, 7.113, 5.954], [0.11, 1.397, 12.578], [2.478, 8.298, 9.69], [1.994, 0.681, 5.688], [9.397, 4.352, 7.342], [9.599, 8.815, 11.818], [1.19, 0.45, 11.807], [1.653, 4.284, 11.285], [9.735, 7.396, 12.633], [6.346, 8.29, 11.905], [5.011, 2.874, 6.053], [5.503, 6.865, 5.753], [4.252, 7.87, 5.761], [7.217, 6.708, 9.948], [0.67, 9.372, 11.882], [1.244, 0.856, 10.258], [9.069, 6.907, 8.067], [4.816, 9.271, 5.045], [9.162, 8.444, 10.296], [4.692, 7.113, 10.192], [7.014, 2.101, 10.584], [2.5, 8.381, 8.109], [2.096, 2.129, 6.444], [8.59, 2.023, 6.246], [3.548, 8.304, 10.872], [5.71, 4.23, 5.472], [5.738, 3.947, 8.736], [9.683, 5.786, 12.119], [8.649, 4.936, 12.975], [8.977, 1.214, 12.531], [0.648, 5.13, 12.243], [1.685, 7.072, 7.573], [0.053, 6.23, 5.835], [9.991, 10.393, 5.962], [1.025, 9.971, 6.187], [6.954, 4.064, 15.032], [6.66, 10.376, 8.424], [6.28, 5.552, 6.259], [3.852, 8.416, 7.228], [5.303, 1.534, 5.171], [3.381, 3.003, 6.019], [5.571, 2.79, 7.598], [1.128, 8.597, 5.359], [4.18, 9.72, 11.085], [5.718, 0.02, 5.619], [2.946, 6.941, 5.268], [8.35, 2.076, 13.707], [9.003, 3.771, 14.707], [6.549, 8.751, 22.005], [3.905, 8.969, 14.178], [2.739, 3.75, 15.659], [6.546, 3.504, 22.007], [6.819, 7.694, 15.413], [8.299, 3.178, 23.818], [8.298, 8.429, 23.818], [4.796, 4.618, 22.3], [8.879, 5.652, 15.774], [1.291, 9.872, 20.174], [10.213, 8.367, 19.735], [10.047, 8.752, 22.002], [1.305, 0.736, 23.765], [8.297, 9.867, 22.292], [0.859, 2.873, 16.898], [3.099, 8.82, 19.562], [8.748, 1.409, 17.859], [10.05, 0.777, 21.811], [4.799, 0.736, 23.764], [3.045, 3.505, 22.007], [7.105, 1.015, 18.729], [1.323, 4.518, 20.217], [4.799, 9.866, 22.293], [5.918, 9.564, 17.339], [1.296, 3.176, 23.825], [10.505, 8.842, 17.884], [6.302, -0.235, 14.608], [6.548, 6.028, 21.816], [3.047, 7.282, 23.397], [0.241, 0.933, 17.861], [3.047, 2.029, 23.392], [2.169, 2.359, 14.084], [10.048, 2.031, 23.393], [0.39, 4.76, 17.536], [3.027, 5.687, 19.66], [1.293, 8.429, 23.819], [1.298, 4.616, 22.3], [9.983, 4.784, 19.411], [9.154, 2.738, 16.468], [3.05, 0.782, 21.805], [9.654, 6.678, 18.836], [1.246, 10.035, 16.8], [4.793, 3.176, 23.821], [6.903, 5.738, 16.091], [6.398, 5.977, 19.676], [10.051, 3.501, 22.006], [8.29, 0.739, 23.762], [9.76, 2.783, 19.097], [1.304, 5.988, 23.769], [1.296, 9.868, 22.292], [8.12, 4.89, 20.182], [3.052, 6.032, 21.813], [3.046, 8.756, 22.01], [10.047, 6.028, 21.815], [8.299, 5.988, 23.771], [0.677, 8.741, 15.427], [6.603, 9.704, 19.378], [6.546, 0.778, 21.806], [4.799, 8.425, 23.818], [6.548, 7.28, 23.397], [2.822, 9.398, 17.724], [8.564, 9.581, 20.127], [10.048, 7.284, 23.394], [4.742, 4.778, 20.188], [1.674, 7.316, 19.703], [6.546, 2.03, 23.39], [8.3, 4.618, 22.298], [4.798, 5.985, 23.775], [4.759, 9.826, 20.17], [1.611, 1.207, 15.642], [6.026, 2.038, 11.866], [3.216, 7.441, 12.167], [1.911, 8.32, 13.752], [0.477, 3.437, 14.711], [4.167, 2.149, 14.048], [2.153, 2.636, 18.307], [5.012, 5.389, 12.192], [4.838, 5.67, 15.162], [4.745, 0.26, 13.01], [6.905, 9.476, 15.979], [1.152, 1.757, 19.93], [6.931, 7.757, 19.138], [2.4, 0.501, 12.863], [5.617, 3.593, 13.409], [2.057, 6.402, 15.159], [10.521, 6.831, 16.722], [8.35, -0.242, 16.515], [6.519, 5.226, 17.849], [3.221, 5.378, 15.902], [5.267, 7.434, 13.636], [4.301, 7.211, 19.492], [3.161, 5.646, 17.558]]}, "run_times": ["melt and quench of 2 cells with the learned potential PET-MAD, 64 runs (166 atoms): 2,123 to 7,068 s each on 4 vCPUs (AMD EPYC, Intel Xeon).", "r²SCAN relaxation in VASP, 128 runs (166 atoms): 1,186 to 7,533 s each on 16 vCPUs (AMD EPYC, Intel Xeon).", "HSE06 single point in VASP, 4 runs (166 atoms): 1,596 to 2,105 s each on 16 vCPUs (AMD EPYC)."]}